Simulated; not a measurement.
{"formula": "Ba6Au2S", "space_group": "Pnnm", "property": "band gap", "method": {"name": "HSE06, without phonons or spin–orbit coupling", "program": "dft", "known_error": "In our tests HSE06 closed several narrow gaps, of up to 0.3 eV, and an optical one of 0.75 eV. A zero can also be false where the real crystal has a lower symmetry."}, "notes": ["The calculation keeps the crystal's symmetry, so it could miss a gap that needs orbitals or charges to order, or atoms to pair."], "structure": {"cell": {"a": 7.647, "b": 8.124, "c": 13.908}, "sites": [["Ba", "4g", 0.2279, 0.1704, 0], ["Ba", "8h", 0.2404, 0.6626, 0.162], ["Au", "4e", 0, 0, 0.1739], ["S", "2c", 0, 0.5, 0]], "relaxed_in": "r²SCAN", "starting_structure": "a calculated one from the Alexandria database"}, "values": {"band_gap_eV": 0.0, "band_gap_with_spin_orbit_eV": null}, "ground_state": {"method": "r²SCAN", "program": "dft", "energy_above_hull_meV_per_atom": 50, "band_gap_eV": 0.0, "band_gap_with_spin_orbit_eV": 0.0, "magnetic_order": "none"}, "notes_on_the_results": {"notes": ["HSE06 with spin–orbit coupling wasn't run, since so plain a metal would have no gap with it either."]}, "run_times": {"this_property": ["HSE06 single point with band energies (18 atoms, 12 k-points, bands at 14 k-points): 28 s on 32 vCPUs (AMD EPYC)."]}}